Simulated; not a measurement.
{"formula": "LiMn2TiO6", "space_group": "P1", "property": "effective masses", "method": {"name": "r²SCAN+U without spin–orbit coupling or phonons, as the bare bands' conductivity masses, averaged over each edge's carriers at 300 K", "program": "The DFT code and BoltzTraP2 26.3.1", "known_error": "We have no test on magnets, whose masses depend strongly on the functional and the U."}, "notes": ["A carrier's mass is the harmonic mean over directions.", "The distance to the next band is the least at one k-point, among the states within 0.1 eV of the edge.", "A density-of-states mass is that of one band with both spins which would hold as many carriers.", "The moments are held in their order, which a real crystal may have lost at 300 K. Another order, even of nearly the same energy, can halve or double a heavy mass.", "These masses can depend strongly on the U, and with the same U two codes differed by a quarter in one of our tests. Real carriers in such a crystal may hop as small polarons, which are left out.", "Coordinates of k are in the reciprocal axes of the conventional cell.", "The remaining notes are on the crystal's structure and ground state.", "In our tests on oxides, the gap in r²SCAN with a U missed measured ones by 0.5 eV on average, and was about as often too wide as too narrow.", "r²SCAN+U can choose the wrong magnetic order, or give one to a crystal that really has none."], "caution": "Some of these results are doubtful; see the notes after them.", "values": {"electron_mass_mₑ": 1.4, "electron_masses_by_direction_mₑ": {"at 5° from a": 0.84, "at 4° from c": 1.2, "at 5° from the normal to the ac plane": 12}, "electron_density_of_states_mass_mₑ": 1.4, "effective_density_of_conduction_states_at_300_K_per_cm3": 4.3e+19, "conduction_bottom_at": "zone-boundary point k = (0, 0.5, 0)", "distance_to_the_next_conduction_band_of_its_spin_eV": 1.09, "distance_to_the_conduction_bottom_of_the_other_spin_eV": 1.71, "hole_mass_mₑ": 1.0, "hole_masses_by_direction_mₑ": {"at 24° from the normal to the ac plane": 0.56, "at 4° from [110]": 1.2, "at 21° from c": 3.5}, "hole_density_of_states_mass_mₑ": 0.8, "effective_density_of_valence_states_at_300_K_per_cm3": 1.8e+19, "valence_top_at": "zone-boundary point k = (0, 0.5, 0.5)", "distance_to_the_next_valence_band_of_its_spin_eV": 1.2, "distance_to_the_valence_top_of_the_other_spin_eV": 1.49}, "structure": {"cell": {"a": 4.897, "b": 4.997, "c": 5.248, "alpha": 64.1, "beta": 89.55, "gamma": 61.24}, "sites": [["Li", "1a", 0, 0, 0], ["Mn", "1a", 0.2227, 0.5559, 0.6395], ["Mn", "1a", 0.7334, 0.543, 0.1505], ["Ti", "1a", 0.5187, 0.9612, 0.5451], ["O", "1a", 0.1495, 0.0235, 0.3754], ["O", "1a", 0.3307, 0.0944, 0.8357], ["O", "1a", 0.4658, 0.4118, 0.3772], ["O", "1a", 0.5899, 0.481, 0.8477], ["O", "1a", 0.8339, 0.7238, 0.3716], ["O", "1a", 0.9413, 0.7207, 0.854]], "relaxed_in": "r²SCAN+U (U = 1.7 eV on Mn and 1.4 eV on Ti)", "starting_structure": "a calculated one from the Alexandria database"}, "ground_state": {"method": "r²SCAN+U", "program": "dft", "energy_above_hull_meV_per_atom": 54, "magnetic_order": "ferromagnetic"}, "notes_on_the_results": {"notes": ["The gap of these bands, 0.31 eV, is well under HSE06's, 1.48, but HSE06 can overstate the gaps of such compounds, so either may be the nearer.", "The real crystal may be a metal, without these band edges.", "The remaining notes are on the crystal's structure and ground state.", "The gap depends on the magnetic order: on the k-points of the final runs in r²SCAN+U, an order with opposed spins at +6.7 meV per Mn has a gap about 0.6 eV wider than the given order's."]}, "run_times": {"this_property": ["r²SCAN+U single point with band energies, 5 runs (10 atoms, 448 k-points, spin-polarised): from 20 s (bands at 320 k-points) to 2.8 min (bands at 308 k-points) on 16 vCPUs, summing to 4.5 min.", "BoltzTraP2, band interpolation and Boltzmann transport (10 atoms, 2 bands, 828 irreducible k-points): 26 s on 4 vCPUs (AMD EPYC).", "Together these used 73 vCPU-minutes."]}}